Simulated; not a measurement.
{"fragment": "CoOCp", "formula": "CoC5H5O", "abbreviations": {"Cp": "cyclopentadienyl, C5H5"}, "face": "Co(0001)", "about": "Part of a network of reactions for the thermal atomic layer deposition of Co on itself. The slab was cut from the crystal at rev-vdW-DF2's lattice (a = 2.478, c = 4.003 Å), and is 6.0 Å thick, with its lowest 50% of atoms held. It's a magnet in rev-vdW-DF2, with up to 1.7 μB on an atom, and the learned potentials that proposed its structures take no spin. In rev-vdW-DF2's tests of this slab with Cl, CO and an adatom, a finer k-mesh than the energies' moved an energy of adsorption by up to 0.02 eV (1.2%), a wider cell (where the site was the same) by 0.01 eV (0.7%), and more held layers by 0.02 eV (0.9%), where the percentages are of those energies' mean size. r²SCAN+rVV10 makes the clean slab a stronger magnet than rev-vdW-DF2 does (1.80 μB an atom against 1.67), and can stand apart on it: counted from CH₄ and H₂, it puts a C atom 0.67 eV higher, against at most 0.13 on the pure metals without spin.", "method": "Plane-wave PAW DFT. rev-vdW-DF2 made the structures and vibrations, from starts that learned potentials proposed, and r²SCAN+rVV10, optB88-vdW and RPBE are single points on those structures. optB88-vdW is close kin to rev-vdW-DF2, so their agreement shows little, and RPBE has no dispersion, so it binds large fragments too weakly. A star marks what is adsorbed. Each fragment is alone in its cell on a clean face, where a film that grows is crowded and rough. Energies are electronic, with no zero-point energy unless they say so. The slab is Co64, with its lowest 32 atoms held, in a cell of 0.85 nm² by 22.5 Å, with a dipole correction. Its k-mesh is 2×2 shifted for structures and 3×3 shifted for energies, which are extrapolated from a Gaussian smearing of 0.2 eV. Each energy had a search for lower electronic states. rev-vdW-DF2's also tested for a magnet, and the other methods have spin only where it found one. Free molecules and solids were relaxed in rev-vdW-DF2 too, in cells and meshes of their own, and each method has one cutoff for them and the slab. Atoms count as bonded within 1.22 times the sum of their covalent radii plus 0.1 Å, and hollows of different stacking aren't told apart. Wavenumbers are with the slab held still, so by the reduced mass the stretch of a bond to one of its atoms is too low, by up to about half where that atom is much the lighter.", "search": "The learned potential PET-MAD relaxed 112 starts, which were made by docking it at random sites. It then tried 96 changes to the lowest. Another learned potential relaxed 144 more starts. DFT relaxed 5 of the proposed structures.", "known_errors": ["Against 9 binding energies of H, O and small molecules on Ru, Rh and Ir, derived from measurements, the mean absolute error was 0.33 eV (29% of the mean size) in rev-vdW-DF2, 0.49 (43%) in r²SCAN+rVV10, 0.33 (29%) in optB88-vdW and 0.29 (25%) in RPBE. In rev-vdW-DF2, all of them were too strong. RPBE's error is mostly that of NH₃ and two alkanes, which it binds too weakly or not at all. In rev-vdW-DF2, 7 differences between them of over 0.2 eV (0.61 on average) were 25% off, and 100% had the right sign. So rev-vdW-DF2 missed our pass mark (0.2 eV and 25%, with differences under 50% off and 85% right in sign). Trends between faces are barely tested. No measured case had a halogen, a precursor or a large ligand, or was on Mo or a compound.", "In all 26 whole reactions that were checked against tabulated enthalpies (of metal halides, carbonyls and RuO₄), all four methods put the way from the gaseous precursor to the film too far uphill, by a mean 1.6 to 1.9 eV a molecule (47% to 57% of the mean size). Their spread doesn't show this error, and how it's shared among the steps is unknown.", "A random 75 early fragments were searched again, about three times as hard and from another seed. In rev-vdW-DF2 that found a state over 0.1 eV lower (3% of a mean formation energy) in 6 of them, by at most 0.8 eV. The larger ones among them had had about 50 to 65 starts on PET-MAD, where later ones have 112."], "first_starts_that_became_something_else_on_PET-MAD": {"Co(CCHCHCHC)* + 2 H* + O*": 1, "Co(cyclo[CHCHCHCHCHO])*": 1}, "formation_energy_eV": {"reaction": "Co(solid) + 5 CH4(g) + H2O(g) → CoO(Cp)* + 8.5 H2(g)", "rev-vdW-DF2": 4.8, "r²SCAN+rVV10": 5.39, "optB88-vdW": 4.68, "RPBE": 6.61, "range": "1.93 eV, 36% of their mean size (0.71 eV without RPBE)", "signs": "agree"}, "in_rev-vdW-DF2": {"bonded": "Co to 3 Co; O to 3 Co", "bonds_to_the_slab_Å": {"Co1–Co(s)": [2.39, 2.52, 2.53], "O12–Co(s)": [1.9, 1.9, 1.92]}, "own_bonds_Å": {"Co1–C2": 2.06, "Co1–C4": 2.06, "C2–C4": 1.43, "Co1–C6": 2.07, "C4–C6": 1.43, "Co1–C8": 2.06, "C6–C8": 1.43, "Co1–C10": 2.07, "C2–C10": 1.43, "C8–C10": 1.43, "Co1–O12": 1.82}, "bader_charge_e": -0.57, "bader_charges_e": {"Co1": 0.57, "C2": -0.09, "C4": -0.1, "C6": -0.11, "C8": -0.1, "C10": -0.09, "O12": -0.99}, "work_function_eV": {"clean": 5.21, "with_it": 4.21}, "d_band_centre_of_the_bonded_atoms_when_clean_eV": -1.39, "moment_of_the_cell_μB": {"clean": 106.89, "with_it": 106.13}, "largest_move_of_a_slab_atom_Å": 0.11, "wavenumbers_cm-1": "40 45 77 119 139 146 325 352 362 385 419 554 564 582 800 805 808 817 822 883 883 991 994 1039 1041 1106 1243 1332 1333 1399 1403 3121 3127 3134 3139 3148", "poses_and_their_eV_above_it_on_the_structures_mesh": [["Co to 3 Co; O to 3 Co", 0.0], ["Co to 4 Co; C to 1 Co (×5); O to 3 Co", 0.31], ["Co to 4 Co; C to 1 Co (×2); C to 2 Co; O to 3 Co", 0.42]], "structure_Å": "Co1 0.00 0.00 2.04; C2 0.36 -0.82 3.89; H3 0.15 -1.86 4.14; C4 1.57 -0.32 3.32; H5 2.46 -0.90 3.08; C6 1.41 1.09 3.09; H7 2.16 1.76 2.68; C8 0.09 1.45 3.50; H9 -0.36 2.44 3.42; C10 -0.56 0.27 4.01; H11 -1.59 0.21 4.35; O12 -1.42 -0.82 1.26; Co(s) -0.14 -1.59 0.08; Co(s) -1.44 0.66 0.07; Co(s) 1.10 0.63 0.01; Co(s) -2.73 -1.58 0.06"}, "run_times": ["a search for a fragment's poses with the learned potential PET-MAD (76 atoms): 868 s on 16 vCPUs (AMD EPYC).", "relaxations with a learned potential, and not DFT (76 atoms): 15 s on one shared H100.", "rev-vdW-DF2 relaxation of a slab, 6 runs (64 to 76 atoms): 82 to 783 s each on 16 vCPUs (AMD EPYC, Intel Xeon).", "rev-vdW-DF2 single point on a slab, with a search for lower electronic states, 3 runs (64 to 76 atoms): 138 to 415 s each on 16 vCPUs (Intel Xeon).", "r²SCAN+rVV10 single point on a slab, with a search for lower electronic states, 2 runs (64 to 76 atoms): 241 to 1,037 s each on 16 vCPUs (AMD EPYC, Intel Xeon).", "optB88-vdW single point on a slab, with a search for lower electronic states, 2 runs (64 to 76 atoms): 277 to 383 s each on 16 vCPUs (Intel Xeon).", "RPBE single point on a slab, with a search for lower electronic states, 2 runs (64 to 76 atoms): 124 to 191 s each on 16 vCPUs (AMD EPYC, Intel Xeon).", "rev-vdW-DF2 force constants of an adsorbate by finite differences in the DFT code, 2 runs (76 atoms): 792 to 1,326 s each on 16 vCPUs (AMD EPYC, Intel Xeon)."]}